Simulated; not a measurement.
{"formula": "Ni3IrGa2", "space_group": "P2/m", "property": "Mössbauer parameters", "of": {"nucleus": "193Ir"}, "method": {"name": "r²SCAN", "program": "dft", "known_error": "These runs use the DFT code's usual PAW data, as the ground state did."}, "notes": ["The hyperfine field rests on the calculated magnetic order, leaves out its orbital and dipolar parts, which can be as large, and isn't given as a value. It has hardly been tested at this nucleus, and may be several times off.", "Spin–orbit coupling is left out, which can move the gradients at and beside Ir. In our tests it moved some heavy elements' by next to nothing, and Bi's in Bi₂Se₃ by over half.", "The gradients are those of the magnetic state, whose order, uneven filling of the orbitals or slight distortion can give a site a gradient or an asymmetry that the structure's symmetry forbids."], "caution": "The crystal's structure or ground state is in some doubt; see the notes after the results.", "structure": {"cell": {"a": 4.354, "b": 2.693, "c": 6.303, "beta": 99.48}, "sites": [["Ni", "1a", 0, 0, 0], ["Ni", "2m", 0.2597, 0, 0.6532], ["Ir", "1e", 0.5, 0.5, 0], ["Ga", "2n", 0.2215, 0.5, 0.3242]], "relaxed_in": "r²SCAN", "starting_structure": "a calculated one from the Alexandria database"}, "values": {"sites": {"Ir": {"isomer_shift_mm_per_s": 0.2, "quadrupole_splitting_mm_per_s": -1.07, "Vzz_1e21_V_per_m2": -6.87, "asymmetry": 0.28, "Vzz_axis": "at 30° to its shortest bond (to Ga)", "contact_hyperfine_field_T": null}}}, "ground_state": {"method": "r²SCAN", "program": "dft", "energy_above_hull_meV_per_atom": 71, "magnetic_order": "ferromagnetic", "kind_of_order_is_decided_in_this_method": false}, "notes_on_the_results": {"notes": ["The parameters are for atoms at rest. Velocities are for the γ ray of 73 keV. The splitting has the sign of eQVzz, for the ground level's tabulated quadrupole moment Q of +751 mb (Stone, IAEA, INDC(NDS)-0833, 2021).", "At Ir the calculation gives a contact hyperfine field of −8.9 T, counted as positive along the crystal's net spin moment.", "By Löwdin's projections in the DFT code, Ir's d orbitals hold 8.05 electrons, and dxy + dx²−y² − (dxz + dyz)/2 − dz² is −0.09, with z along the axis of Vzz. These counts move charge from anions to cations, so they compare only between sites with like neighbours, and to about 0.03 electron. A positive imbalance makes Vzz more positive, but uneven p orbitals, which aren't counted, often outweigh it.", "The isomer shift is against Ir metal, from the density at the nucleus by a straight line that is fitted to the measured shifts of 7 sites. So few sites make the known error itself unsure, and five of them are complex ions, which we calculated in salts of our own choice.", "The remaining notes are on the crystal's structure and ground state.", "The magnetic order is undecided, since the lowest states are too close to rank with confidence. DFT often gives a metal weak moments that the real one lacks, so this one's may not be real.", "Spin–orbit coupling takes the ground state's largest spin moment from 0.20 to 0.13 μB."]}, "run_times": {"this_property": ["r²SCAN single point with electric field gradients (6 atoms, 5,280 k-points, spin-polarised): 1.7 min on 16 vCPUs (Intel Xeon).", "r²SCAN single point with electric field gradients on a coarser k-mesh as a check (6 atoms, 2,520 k-points, spin-polarised): 29 s on 16 vCPUs (Intel Xeon).", "r²SCAN single point (6 atoms, 1,200 k-points, spin-polarised): 47 s on 16 vCPUs (AMD EPYC).", "Together these used 48 vCPU-minutes."]}}